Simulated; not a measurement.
{"formula": "Y6NS5", "space_group": "C2/m", "property": "plasma frequency and Fermi velocity", "method": {"name": "r²SCAN", "program": "The DFT code and BoltzTraP2 26.3.1", "known_error": "In our tests on 28 metals, its plasma frequencies missed the measured ones by 13% in the median and were mostly too high, most of all in the magnets Fe and FeSn, at 1.7 and 2.6 times the measured."}, "notes": ["BoltzTraP2 interpolated the bands from 1828 irreducible k-points. The sums over the Fermi surface are at 300 K, without spin–orbit coupling. The plasma frequency is Drude's, unscreened. All electrons are taken to have one mean free path λ, which isn't calculated. Correlations that make electrons heavier are left out."], "values": {"plasma_frequency_eV": 4.16, "rms_fermi_velocity_1e5_m_per_s": 6.15, "resistivity_times_mean_free_path_1e-16_ohm_m2": 18.2, "lowest_plasma_frequency_eV": 3.54, "highest_plasma_frequency_eV": 4.47, "resistivity_times_mean_free_path_along_best_axis_1e-16_ohm_m2": 16.3, "resistivity_times_mean_free_path_along_worst_axis_1e-16_ohm_m2": 23.4}, "structure": {"cell": {"a": 6.651, "b": 11.506, "c": 6.678, "beta": 109.37}, "sites": [["Y", "4i", 0.2315, 0, 0.7714], ["Y", "8j", 0.2287, 0.1536, 0.2256], ["N", "2a", 0, 0, 0], ["S", "2d", 0, 0.5, 0.5], ["S", "4g", 0, 0.3337, 0], ["S", "4h", 0, 0.1717, 0.5]], "relaxed_in": "r²SCAN", "starting_structure": "a calculated one from the Alexandria database"}, "ground_state": {"method": "r²SCAN", "program": "dft", "energy_above_hull_meV_per_atom": 30, "magnetic_order": "none"}, "notes_on_the_results": {"notes": ["The plasma frequency is 4.47 eV at 4° from a, 4.41 along b and 3.54 at 4° from the normal to the ab plane, with a root mean square of 4.16. On their own k-mesh, these sums have 0.35 states per eV and atom at the Fermi level.", "The resistivity times λ is 16.3 × 10⁻¹⁶ Ω m² at 5° from a, 16.5 along b and 23.4 at 5° from the normal to the ab plane, with a harmonic mean of 18.2."]}, "run_times": {"this_property": ["r²SCAN single point with band energies, 7 runs (12 atoms, 192 k-points): from 11 s (bands at 94 k-points) to 44 s (bands at 1,828 k-points) on 16 vCPUs (AMD EPYC), summing to 2.3 min.", "BoltzTraP2, band interpolation and Boltzmann transport, 4 runs (12 atoms, 6 bands): from 5 s (94 irreducible k-points) to 15 s (1,828 irreducible k-points) on 4 vCPUs (Intel Xeon), summing to 31 s.", "Together these used 39 vCPU-minutes."]}}